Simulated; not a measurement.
{"formula": "Sb2Te3", "space_group": "P-3m1", "property": "infrared spectrum", "method": {"name": "r²SCAN+rVV10, from the harmonic vibrations at Γ and the Born charges, with the response to a field in r²SCAN", "program": "dft", "known_error": "In our tests of r²SCAN on 200 measured infrared and Raman lines of 41 crystals, half of the frequencies were within 1.6% and nine in ten within 7%, soft ones worst, but no intensity was compared with a measurement."}, "notes": ["By symmetry, the optical modes are 2A1g + 2Eg, seen in Raman spectra alone; and 2A2u + 2Eu, seen in infrared spectra alone.", "Only a few kinds of bond are examined in naming a mode's motion, so it may also stretch others.", "The lines are at their harmonic, transverse frequencies. Stability away from Γ wasn't calculated. Intensities are areas, averaged over directions and for a mole of the formula as it's written. A relative one has the largest as 100, and is null where symmetry forbids the line. Brackets give the direction of the field that is absorbed. Only the main shares of the kinetic energy are given.", "The remaining notes are on the crystal's structure and ground state.", "Without spin–orbit coupling, a narrow gap in r²SCAN+rVV10 of a compound of Sb, Te, Hg or Tl can be too wide as well as too narrow.", "With spin–orbit coupling a gap in r²SCAN+rVV10 is usually too narrow, so it needn't be nearer the real one than the gap without."], "caution": "Some of these results are doubtful; see the notes after them.", "structure": {"cell": {"a": 4.267, "c": 10.584}, "sites": [["Sb", "2d", "1/3", "2/3", 0.1876], ["Te", "1a", 0, 0, 0], ["Te", "2d", "1/3", "2/3", 0.6514]], "relaxed_in": "r²SCAN+rVV10", "starting_structure": "a calculated one from the Open Quantum Materials Database"}, "values": {"infrared_active_lines": 4, "strongest_line_cm-1": 73, "its_intensity_km_per_mol": 3515, "total_intensity_km_per_mol": 3691, "highest_polar_longitudinal_frequency_cm-1": 168, "lines": [{"frequency_cm-1": 49, "symmetry": "Eg", "relative_intensity": null, "raman_active": true, "kinetic_energy": "Sb 57%, Te 43%"}, {"frequency_cm-1": 72, "symmetry": "A1g", "relative_intensity": null, "raman_active": true, "kinetic_energy": "Te 64%, Sb 36%"}, {"frequency_cm-1": 73, "symmetry": "Eu (⊥ c)", "relative_intensity": 100, "raman_active": false, "kinetic_energy": "Sb 61%, Te 39%", "motion": "stretches Sb–Te"}, {"frequency_cm-1": 103, "symmetry": "Eu (⊥ c)", "relative_intensity": 0, "raman_active": false, "kinetic_energy": "Te 100%"}, {"frequency_cm-1": 111, "symmetry": "Eg", "relative_intensity": null, "raman_active": true, "kinetic_energy": "Te 57%, Sb 43%", "motion": "stretches Sb–Te"}, {"frequency_cm-1": 114, "symmetry": "A2u (∥ c)", "relative_intensity": 1, "raman_active": false, "kinetic_energy": "Te 99%"}, {"frequency_cm-1": 161, "symmetry": "A2u (∥ c)", "relative_intensity": 4, "raman_active": false, "kinetic_energy": "Sb 60%, Te 40%", "motion": "stretches Sb–Te"}, {"frequency_cm-1": 175, "symmetry": "A1g", "relative_intensity": null, "raman_active": true, "kinetic_energy": "Sb 64%, Te 36%", "motion": "stretches Sb–Te"}]}, "ground_state": {"method": "r²SCAN+rVV10", "program": "dft", "energy_above_hull_meV_per_atom": 0, "magnetic_order": "none"}, "notes_on_the_results": {"notes": ["The Born charges, as means over directions and each element's atoms, are 6.25 for Sb and −4.17 for Te. A line's dipole needn't follow from the mean Born charges, since their principal values run from 2.37 to 8.19 for Sb and from −5.67 to −0.77 for Te.", "Spin–orbit coupling closes the gap in r²SCAN+rVV10, so these values, which leave it out, may be far off."]}, "run_times": {"this_property": ["r²SCAN+rVV10 finite-difference Γ-point phonons with their ground state (5 atoms, 243 k-points): 22 s on 16 vCPUs (AMD EPYC).", "r²SCAN DFPT permittivity and Born charges with their ground state (5 atoms, 243 k-points, 3,087-point k-mesh for the density and further k-points of its own for the field's response): 39 s on 16 vCPUs (AMD EPYC).", "Together these used 16 vCPU-minutes."]}}